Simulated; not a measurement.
{"formula": "Ag2ZnIn2S5", "space_group": "Cm", "property": "point defect", "of": {"defect": "N on S's site", "site": ["S", "2a", 0.3167, 0, 0.067]}, "method": {"name": "r²SCAN supercell at one k-point, searched from several starting structures in PBEsol, corrected for its size, and set against HSE06's band edges", "program": "VASP 6.6.1, with our DFT code for the band edges and the permittivity, and pydefect 0.10.1 for the correction", "known_error": "Twenty-four acceptors' levels were 0.26 eV from measured ones on average, and mostly too deep; formation energies were 0.5 eV off for Schottky and Frenkel pairs, nearly all in halides, and a like calculation of neutral oxygen vacancies was 0.8 eV off."}, "notes": ["Only the nearest neighbours are listed, so longer bonds may be left out.", "The remaining notes are on the crystal's structure and ground state.", "r²SCAN puts Cu's and Ag's filled d levels too high, so such a compound's gap is typically 0.6 to 1.1 eV too narrow, and can close."], "caution": "Some of these results are doubtful; see the notes after them.", "structure": {"cell": {"a": 20.972, "b": 3.984, "c": 5.849, "beta": 106.12}, "sites": [["Ag", "2a", 0, 0, 0], ["Ag", "2a", 0.2118, 0, 0.206], ["Zn", "2a", 0.4117, 0, 0.4127], ["In", "2a", 0.6032, 0, 0.6118], ["In", "2a", 0.8092, 0, 0.8003], ["S", "2a", 0.1066, 0, 0.8678], ["S", "2a", 0.3167, 0, 0.067], ["S", "2a", 0.5033, 0, 0.2746], ["S", "2a", 0.7061, 0, 0.4747], ["S", "2a", 0.903, 0, 0.6209]], "relaxed_in": "r²SCAN", "starting_structure": "a calculated one, made by putting other elements into a structure from the Materials Project or the Crystallography Open Database and relaxing it with the learned potential PET-OMat"}, "values": {"stable_charges": null, "transition_levels": null, "formation_energy_with_fermi_level_at_valence_band_top_eV": null, "formation_energy_with_fermi_level_in_mid_gap_eV": null}, "ground_state": {"method": "r²SCAN", "program": "our DFT code", "energy_above_hull_meV_per_atom": 21, "magnetic_order": "none"}, "notes_on_the_results": {"notes": ["Charges from +1 to −1 were calculated, in a supercell of 50 atoms whose images lie 9.9 Å apart. There, at one mean-value k-point, away from Γ, VASP relaxed twelve defect structures with PBEsol, and then, with r²SCAN, the best at each charge that the defect held. A relaxation stops, often at its first step in the second functional, once it is predicted to gain under 4 meV more in the first or 8 meV in the second, and that gain is counted. One that runs out of steps may have up to 50 meV left. The size correction (after Kumagai and Oba) uses a static permittivity of 9.2 to 10.2 by axis. Of three sites it is on the one that is lowest at a charge of −1, by 0.33 and 0.48 eV in PBEsol. Its other charges were started only there, and on another site its levels may differ. Of the five sites that S has, only three were calculated.", "The band edges are HSE06's, by our DFT code, 1.2 eV apart. Aligned by the mean electrostatic potential, HSE06's valence-band top lies 0.47 eV below r²SCAN's, and its conduction-band bottom 0.17 eV above r²SCAN's, whose gap is 0.60 eV with the supercell's settings. Unless it is said below, a deep level stays put while those edges move, so its depth changes by that edge's shift.", "The defect's levels aren't settled, since at a charge of 0 the whole cell rearranged. Started from the same rearrangement, the perfect supercell gains nothing that matters in PBEsol, so the rearrangement is the defect's own, and reaches too far for this cell.", "The study goes on without counting those runs of the defect, so none of the numbers below is settled. That leaves no calculated state at a charge of 0, though one there may be stable. It may lie far lower, so any formation energy below may be far too high, and any charge beyond those that were calculated is a guess. As the Fermi level rises through the gap, the defect's charge goes from 0 to −1. (0/−1) isn't settled: at a charge of 0, a state that holds its hole may be missing. It isn't known whether the defect can turn positive.", "At a charge of −1, it has 1 Zn at 1.99 Å, 2 In at 2.13 Å and 1 Ag at 2.26 Å, where S had 1 Zn at 2.41 Å, 2 In at 2.51 Å and 1 Ag at 2.55 Å.", "Formation energy, not settled: 2.76 eV with the Fermi level in mid-gap (3.27 eV or less at the valence-band top and 2.14 eV at the conduction-band bottom), under the conditions of growth that favour the defect most, with chemical potentials, counted from the elements at 0 K, of −1.03 eV for N and −0.69 eV for S, in equilibrium with elemental Ag, N₂ gas at 1000 K and 1 bar, solid AgInS₂ from the Materials Project and solid AgIn₅S₈ from the Materials Project. These energies put the crystal 21 meV per atom above its competing phases of other formulas, which is within the functional's error, so it is taken as level with them, which narrows the chemical potentials' range or fixes them.", "At a charge of 0 and −1 at least one starting structure didn't settle, or rearranged the whole cell, and is left out.", "These further numbers aren't settled. With a calculated band mass of 0.79 free-electron masses, a hydrogen-like model would bind the hole at a charge of 0 by roughly 0.11 eV."]}, "run_times": {"this_property": ["Our DFT code, r²SCAN single point (10 atoms, 40 k-points): 11 s on 4 vCPUs (Intel Xeon Platinum 8259CL).", "Our DFT code, HSE06 single point (10 atoms, 100 k-points): 4.2 min on 16 vCPUs (AMD EPYC).", "Our DFT code, r²SCAN single point with band energies (10 atoms, 100 k-points, bands at 4 k-points): 17 s on 4 vCPUs (AMD EPYC).", "Our DFT code, r²SCAN DFPT Γ-point phonons, permittivity and Born charges with their ground state (10 atoms, 160 k-points, further k-points of its own for the field's response): 12 min on 4 vCPUs (Intel Xeon Platinum 8124M).", "pydefect, finite-size charge corrections, 11 runs: 2 to 3 s each on 4 vCPUs, summing to 25 s.", "Its runs, timed or not, include those on the perfect crystal, and any on an element, but not those behind its hull of competing phases."]}}